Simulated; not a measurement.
{"formula": "SbPF6", "space_group": "Pm", "property": "orbital make-up of the electronic states", "method": {"name": "r²SCAN+rVV10, with Löwdin's projections of the states", "program": "our DFT code", "known_error": "In our tests on 61 crystals, our DFT code and VASP agreed within 0.05 eV on a centre and 1 point on a share nine times in ten, but another choice of orbitals often changes a share by 10 to 60% of itself, and typically moves a centre by 0.1 eV, or by 0.3 for an early metal's d and 0.7 for a metal's p."}, "notes": ["Our DFT code projects the states on free atoms' orbitals, made orthogonal by Löwdin's method, and our own script averages over energy, so counts and shares are approximate.", "A shell's centre is the mean energy of the middle 80% of its filled states, over all its element's atoms, and its marks are the means around their 10% and 90% points. Its count includes its share of the bonds, so a formally empty shell has one too.", "What a shell has below the lowest energy that is counted, as in the 2s bands of N, O and F, is left out, so its count can be short.", "Energies are from the valence-band top, and states are counted down to −12 eV, or −17 for Sb 5s. A shell may have gaps between its marks, so its centre is a mean and needn't be a level. Weight in a distant band can pull a mark far out, and the centre too.", "The shares of the highest filled and the lowest empty state are means over any states that are degenerate with them. Those within 0.3 eV can differ, since a flatter band nearby can outweigh that state.", "The rest of the states lies in shells that aren't named, such as most elements' outer s, or in no orbital, as between the atoms.", "These states are calculated without spin–orbit coupling, which would split Sb 5p.", "The remaining notes are on the crystal's structure and ground state.", "The gap of a halide in r²SCAN+rVV10 is typically 25 to 35% too narrow, by our tests."], "caution": "The crystal's structure or ground state is in some doubt; see the notes after the results.", "values": {"filled_shells": {"Sb 5s": {"electrons_per_atom": 1.6, "centre_eV": -5.03, "lower_mark_eV": -8.8, "upper_mark_eV": -0.7}, "Sb 5p": {"electrons_per_atom": 1.2, "centre_eV": -3.57, "lower_mark_eV": -6.2, "upper_mark_eV": -0.8}, "P 3p": {"electrons_per_atom": 1.4, "centre_eV": -3.91, "lower_mark_eV": -7.0, "upper_mark_eV": -0.2}, "F 2p": {"electrons_per_atom": 5.6, "centre_eV": -4.16, "lower_mark_eV": -7.3, "upper_mark_eV": -2.3}}, "shares_within_0.3_eV_of_the_valence_band_top_percent": {"F 2p": 34, "P 3p": 28, "Sb 5p": 1, "Sb 5s": 1, "the rest": 37}, "shares_within_0.3_eV_of_the_conduction_band_bottom_percent": {"Sb 5p": 72, "F 2p": 12, "P 3p": 6, "the rest": 10}, "shares_of_the_highest_filled_state_percent": {"F 2p": 35, "P 3p": 28, "Sb 5p": 1, "the rest": 37}, "shares_of_the_lowest_empty_state_percent": {"Sb 5p": 64, "F 2p": 13, "P 3p": 12, "the rest": 10}}, "structure": {"cell": {"a": 4.428, "b": 7.92, "c": 4.208, "beta": 118.69}, "sites": [["Sb", "1a", 0, 0, 0], ["P", "1b", 0.4557, 0.5, 0.4587], ["F", "1a", 0.8952, 0, 0.4393], ["F", "1b", 0.794, 0.5, 0.4208], ["F", "2c", 0.2662, 0.3523, 0.1765], ["F", "2c", 0.6457, 0.1684, 0.8151]], "relaxed_in": "r²SCAN+rVV10", "starting_structure": "a calculated one from the Open Quantum Materials Database"}, "ground_state": {"method": "r²SCAN+rVV10", "program": "our DFT code", "energy_above_hull_meV_per_atom": 54, "magnetic_order": "none"}, "notes_on_the_results": {"notes": ["The remaining notes are on the crystal's structure and ground state.", "The crystal's relaxation moved far from the starting structure."]}, "run_times": {"this_property": ["Our DFT code, r²SCAN+rVV10 single point with density of states (8 atoms, 196 k-points, 1,470-point k-mesh for the density of states): 23 s on 16 vCPUs (AMD EPYC)."]}}